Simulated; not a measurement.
{"formula": "Cu2MgIn2S5", "space_group": "Cm", "property": "relaxed structure and formation energy", "method": {"name": "r²SCAN", "program": "dft", "known_error": "On compounds other than oxides and halides in our tests, it missed measured formation enthalpies by 0.06 eV per atom and volumes by 1.6% on average. Its competing phases and elements may have used one too. Put on one zero, their energies agreed within 0.13 meV per atom in nine of ten, but about one magnetic run in fifty ended in another state."}, "notes": ["A learned potential took the relaxation's first steps, and DFT finished it. No distortion of lower symmetry was looked for, except any that an order of spins or orbitals brings, so the crystal may be unstable against one.", "The hull is built from a list of measured and predicted phases of these elements, in the same method. Most of those were relaxed by a learned potential and then loosely by DFT, which in a few left the potential's cell as it was.", "In our tests the cohesive energies of 22 transition metals missed by 0.4 eV per atom on average, and a compound carries its elements' errors in proportion.", "A label such as Cu1 counts that element's sites, in the structure's order.", "Our list of phases has no other structure of this formula, so none was compared.", "r²SCAN puts Cu's and Ag's filled d levels too high, so such a compound's gap is typically 0.6 to 1.1 eV too narrow, and can close."], "caution": "Some of these results are doubtful; see the notes after them.", "values": {"formation_energy_eV_per_atom": -0.824, "energy_above_hull_meV_per_atom": 23, "cohesive_energy_eV_per_atom": 3.73, "band_gap_eV": 0.42, "gap_is_direct": true, "least_direct_gap_eV": 0.42, "density_g_per_cm3": 4.18, "volume_Å3_per_atom": 21.52, "magnetic_order": "none", "dimensions_of_bonding": 3, "is_polar": true, "nearest_neighbours_Å": {"Cu–S": 2.3, "Mg–S": 2.41, "In–S": 2.45}, "neighbours": {"Cu1 and Cu2": "4 S at 2.30 to 2.35 Å [CuS₄ tetrahedron, angles 106 to 118°]", "Mg": "4 S (1 at 2.41, 2 at 2.44 and 1 at 2.50 Å) [MgS₄ tetrahedron]", "In1 and In2": "4 S at 2.45 to 2.52 Å [InS₄ tetrahedron, angles 104 to 113°]", "S1 and S4": "2 Cu at 2.30 to 2.33 Å and 2 In at 2.46 to 2.52 Å", "S2": "1 Cu at 2.35 Å, 1 Mg at 2.50 Å and 2 In at 2.51 Å", "S3": "2 Cu at 2.31 Å, 1 Mg at 2.41 Å and 1 In at 2.45 Å", "S5": "1 Cu at 2.35 Å, 2 Mg at 2.44 Å and 1 In at 2.46 Å"}, "shortest_distances_of_other_pairs_Å": {"Mg–In": 3.79, "Cu–In": 3.85, "Cu–Mg": 3.85, "Cu–Cu": 3.86, "Mg–Mg": 3.95, "In–In": 3.95}, "lowest_mixture_of_other_formulas": [{"formula": "CuInS2", "space_group": "I-42d", "share_of_atoms": 0.8, "formation_energy_eV_per_atom": -0.64, "structure_is_from": "the Materials Project"}, {"formula": "MgS", "space_group": "Fm-3m", "share_of_atoms": 0.2, "formation_energy_eV_per_atom": -1.677, "structure_is_from": "the Materials Project"}], "energy_above_that_mixture_meV_per_atom": 23}, "structure": {"cell": {"a": 20.493, "b": 3.955, "c": 5.513, "beta": 105.53}, "sites": [["Cu", "2a", 0, 0, 0], ["Cu", "2a", 0.1956, 0, 0.1993], ["Mg", "2a", 0.4039, 0, 0.4137], ["In", "2a", 0.596, 0, 0.6058], ["In", "2a", 0.7974, 0, 0.8161], ["S", "2a", 0.0983, 0, 0.3319], ["S", "2a", 0.2946, 0, 0.5332], ["S", "2a", 0.4984, 0, 0.7833], ["S", "2a", 0.6975, 0, 0.9841], ["S", "2a", 0.904, 0, 0.1547]], "relaxed_in": "r²SCAN", "before_relaxation": {"source": "a calculated one, made by putting other elements into a structure from the Materials Project or the Crystallography Open Database and relaxing it with the learned potential PET-OMat", "space_group": "Cm", "cell": {"a": 20.615, "b": 3.976, "c": 5.576, "beta": 105.61}, "sites": [["Cu", "2a", 0, 0, 0], ["Cu", "2a", 0.196, 0, 0.2025], ["Mg", "2a", 0.404, 0, 0.4152], ["In", "2a", 0.5963, 0, 0.6092], ["In", "2a", 0.798, 0, 0.8186], ["S", "2a", 0.0984, 0, 0.3335], ["S", "2a", 0.2947, 0, 0.5346], ["S", "2a", 0.4983, 0, 0.7851], ["S", "2a", 0.6979, 0, 0.9883], ["S", "2a", 0.9046, 0, 0.1572]]}}, "notes_on_the_results": {"notes": ["With a gap as narrow as this crystal's, r²SCAN can put the wrong valley lowest, as it does in Ge.", "Through its 4 S, Cu1 shares corners with 3 Cu (Cu–S–Cu 113 to 118°), 4 Mg and 5 In. Through its 4 S, Cu2 shares corners with 3 Cu (Cu–S–Cu 113 to 118°), 1 Mg and 8 In. Through its 4 S, Mg shares corners with 5 Cu, 2 Mg (Mg–S–Mg 108°) and 5 In. Through its 4 S, In1 shares corners with 8 Cu, 1 Mg and 3 In (In–S–In 105 to 106°). Through its 4 S, In2 shares corners with 5 Cu, 4 Mg and 3 In (In–S–In 104 to 106°).", "The formation energy is relative to fcc Cu, hcp Mg, tetragonal In and orthorhombic S₈.", "No moments survive from a start with parallel spins.", "The band gap is direct, at Γ. The valence bands are as high at the zone-boundary point k = (1, 0, 0), to within 0.01 eV. Here k is in the reciprocal axes of the conventional cell."]}, "run_times": {"relaxation_and_ground_state": ["The learned potential PET-MAD, first guess at the structure, which DFT may not use (10 atoms): 8 s on 4 vCPUs (Intel Xeon).", "r²SCAN single point, 3 runs (10 atoms): from 18 s (192 k-points) to 28 s (200 k-points) on 4 vCPUs (Intel Xeon), summing to 71 s.", "r²SCAN relaxation (10 atoms, 100 k-points, 4 steps): 16 s on 4 vCPUs (Intel Xeon 6975P-C).", "r²SCAN single point with band energies (10 atoms, 120 k-points, bands at 172 k-points): 11 s on 16 vCPUs (AMD EPYC).", "r²SCAN single point with band energies (10 atoms, 120 k-points, bands at 10 k-points): 20 s on 4 vCPUs (Intel Xeon 6975P-C).", "Together these used 11 vCPU-minutes."]}}